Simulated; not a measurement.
{"material": "amorphous Sn₇₆Zn₁₄In₁₀ oxide", "nominal_atomic_percent": {"In": 3.56, "O": 64.41, "Sn": 27.05, "Zn": 4.98}, "how_its_cells_were_made": "The learned potential PET-MAD-S 1.6 cooled 6 melts of about 101 atoms (starting temperature 3400 to 3800 K) at 74 to 84 K/ps, with its pressure corrected to DFT's, to 45% of their starting temperature, and then to 300 K in a few ps. VASP, in r²SCAN+rVV10 without spin, then relaxed each glass's atoms and volume at 0 K. Springs kept the hot anions from pairing. So fast a quench leaves more disorder than a real glass has, and the composition may really crystallise or unmix.", "cell": "Number 5 of 6. One cell's values scatter about the glass's.", "atoms_in_the_cell": {"In": 4, "O": 65, "Sn": 27, "Zn": 5}, "structure": {"method": "A learned potential's quench, last relaxed in r²SCAN+rVV10 by our DFT code.", "cubic_cell_side_angstrom": 10.848, "positions_angstrom": {"In": [[0.39, 8.82, 1.34], [6.35, 1.69, 6.68], [6.1, 8.65, 3.77], [8.75, 1.47, 4.1]], "O": [[4.5, 10.13, 3.72], [5.46, 6.76, 7.99], [1.79, 3.25, 9.72], [9.89, 1.77, 10.47], [9.09, 3.5, 7.21], [2.21, 7.89, 0.95], [1.84, 2.01, 1.03], [8.02, 5.35, 5.18], [1.65, 6.76, 6.89], [9.43, 9.49, 7.67], [7.24, 10.75, 3.35], [2.79, 0.92, 9.2], [5.52, 4.88, 4.79], [3.55, 9.27, 6.39], [0.02, 4.1, 1.59], [3.87, 4.48, 0.23], [7.03, 8.66, 1.54], [7.81, 1.87, 8.41], [5.36, 6.96, 2.61], [6.23, 3.86, 7.37], [2.6, 5.21, 2.49], [1.71, 9.44, 8.36], [9.91, 7.23, 6.24], [4.3, 1.55, 7.11], [4.37, 9.49, 8.95], [4.01, 9.87, 0.6], [8.83, 3.39, 3.18], [1.8, 10.28, 2.85], [10.59, 1.92, 5.34], [5.3, 7.44, 10.79], [2.92, 4.82, 5.28], [0.33, 0.88, 8.18], [10.25, 6.97, 1.11], [8.04, 8.63, 4.79], [7.94, 5.62, 2.31], [6.17, 10.33, 6.6], [1.9, 3.23, 7.27], [0.33, 4.64, 5.31], [6.92, 0.07, 0.36], [7.38, 2.61, 0.7], [2.76, 7.69, 4.07], [5.53, 4.02, 2.41], [3.72, 4.7, 8.29], [1.23, 5.57, 10.38], [8.01, 5.81, 7.77], [2.87, 2.55, 3.84], [5.82, 7.59, 5.66], [4.61, 1.59, 1.8], [9.42, 1.08, 2.16], [2.98, 7.01, 9.22], [6.31, 4.91, 10.34], [6.62, 2.32, 4.54], [2.16, 0.6, 5.67], [9.87, 9.34, 2.8], [10.64, 5.34, 8.26], [1.45, 10.37, 0.14], [0.68, 9.12, 5.45], [8.36, 0.8, 6.04], [5.19, 2.34, 9.68], [8.19, 6.98, 10.32], [0.1, 6.8, 3.7], [9.03, 4.3, 10.32], [10.62, 7.79, 9.27], [6.92, 9.14, 8.97], [9.48, 9.74, 0.14]], "Sn": [[1.62, 6.24, 4.92], [2.65, 9.69, 4.57], [6.36, 5.74, 6.44], [7.68, 4.04, 8.79], [4.62, 5.91, 9.64], [5.44, 3.13, 0.6], [9.72, 1.65, 7.2], [2.9, 0.01, 7.42], [5.75, 9.45, 10.59], [0.94, 1.33, 10.05], [9.92, 8.31, 4.48], [0.36, 8.35, 7.37], [2.69, 8.82, 10.08], [8.8, 8.71, 9.44], [1.91, 4.14, 0.8], [9.31, 2.91, 1.19], [6.83, 6.68, 1.07], [8.33, 10.25, 1.74], [1.58, 2.77, 5.37], [10.11, 6.01, 10.22], [7.13, 4.28, 3.7], [1.76, 5.24, 8.36], [3.93, 4.25, 3.68], [9.61, 5.27, 6.48], [3.56, 2.73, 8.59], [2.96, 0.44, 1.62], [5.3, 8.68, 7.3]], "Zn": [[3.45, 7.15, 2.24], [7.98, 9.74, 6.37], [5.6, 0.96, 3.4], [9.98, 5.64, 2.49], [7.89, 1.22, 10.13]]}}, "density": {"method": "The volume that VASP's r²SCAN+rVV10 gave after the learned potential's quench.", "known_error": "It was 4% from the measured density (root mean square) in 45 oxide glasses and dense films.", "g_per_cm3": 6.54}, "thermal_conductivity": {"method": "Calculated by the harmonic theory of Allen and Feldman, in r²SCAN+rVV10 without spin, by our plane-wave PAW DFT code. That relaxed the cell's atoms again at its volume, to 0.003 eV/Å, and found its force constants by perturbation theory, at 500 eV and Γ. They were interpolated to 4×4×4 wavevectors, with the long-ranged forces of the Born charges. A mode's diffusivity sums its couplings to the others by the heat flux, and we gave that sum's delta function a Gaussian's standard deviation of 1.1 meV, which is four spacings of the lower half of the modes. The modes have Bose–Einstein statistics, and the structure is frozen at every temperature. Anharmonicity, the long free paths of sound waves, any electrons' heat and a film's interfaces are left out.", "known_error": "It usually reads low, and it failed its check on films. For about 55 bulk oxide glasses at room temperature, it gave a median 0.8 of the measured value, and 0.65 to 1.1 for eight in ten. About a quarter of those were measured as diffusivities, which we multiplied by our own heat capacities. For 19 oxide and nitride films the median was 0.8 too, but that range was 0.5 to 1.6, and it predicted the changes between one laboratory's films no better than assuming none. In–Zn and In–Ga–Zn oxides read 0.45 to 0.75, and no oxide of Hf or Zr could be checked. Other temperatures are nearly unchecked, and the cold values can be much lower still, as Si₃N₄'s was at 100 K.", "at_300_k_w_per_m_k": 0.801, "along_x_y_and_z_at_300_k_w_per_m_k": [0.846, 0.759, 0.799], "by_temperature_w_per_m_k": {"100 K": 0.43, "150 K": 0.574, "200 K": 0.677, "250 K": 0.75, "300 K": 0.801, "400 K": 0.866, "500 K": 0.901, "600 K": 0.922}}, "dielectric_response": {"method": "Perturbation theory in r²SCAN+rVV10 by our DFT code, on a shifted 2×2×2 mesh, with the ions' part from the harmonic modes at Γ. One soft mode can dominate that part in a cell.", "known_error": "These weren't themselves checked against measurements. In 356 oxide cells both constants were a median 2% above those of a method in VASP, whose static constant erred by about 25% against measured oxides. That one was 1.6 to 1.8 times too high for five of nine films with much La or Zr, and only 0.4 to 0.6 of the four highest measured constants, those of Nb₂O₅, SrTa₂O₆, LaLuO₃ and a bismuth borate.", "electronic_dielectric_constant": 4.37, "static_dielectric_constant": 16.0, "mean_born_charges_e": {"In": 3.47, "O": -2.08, "Sn": 4.09, "Zn": 2.18}}, "run_times": ["r²SCAN+rVV10 relaxation, perturbation theory with a field and Allen–Feldman sums in our DFT code (101 atoms): 710 s on 16 vCPUs (AMD EPYC)."]}